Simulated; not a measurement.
{"formula": "Zr6FeAu2", "space_group": "P-62m", "property": "relaxed structure and formation energy", "method": {"name": "r²SCAN", "program": "our DFT code", "known_error": "On magnetic metals in our tests, it missed measured formation enthalpies by 0.08 eV per atom and volumes by 2% on average. Its competing phases and elements may have used any of our builds. Put on one zero, their energies agreed within 0.13 meV per atom in nine of ten, but about one magnetic run in fifty ended in another state."}, "notes": ["A learned potential took the relaxation's first steps, and DFT finished it. No distortion of lower symmetry was looked for, except any that an order of spins or orbitals brings, so the crystal may be unstable against one.", "The values with spin–orbit coupling rest on a further run, with no atom moved and the spins started along c. All the others leave it out. In our tests on six compounds, our DFT code and VASP differed by 0.01 eV per atom on average in the coupling's effect on the formation energy.", "The hull is built from a list of measured and predicted phases of these elements, in the same method. Most of those were relaxed by a learned potential and then loosely by DFT, which in a few left the potential's cell as it was.", "In our tests the cohesive energies of 22 transition metals missed by 0.4 eV per atom on average, and a compound carries its elements' errors in proportion.", "The states at the Fermi level are averaged over about 0.1 eV.", "A label such as Zr1 counts that element's sites, in the structure's order.", "The formation energy is relative to ω-Zr (lower in r²SCAN than its usual form), ferromagnetic bcc Fe and fcc Au.", "Our list of phases has no other structure of this formula, so none was compared.", "r²SCAN puts the magnetic metals Cr, Fe and Co too low in energy beside many of their compounds, so one that has been made can seem unstable, most of all where that element is among its competing phases. In our tests, the formation energies of CoSb, Co₂P, Zr₂Co, HfCo₂, FeGe, FeSi and Cr₃Si lay about 0.1 to 0.2 eV per atom above measured ones, but those of Pt's alloys with Cr or Fe (CrPt₃, FePt, FePt₃ and Fe₃Pt) lay about as far below."], "caution": "Some of these results are doubtful; see the notes after them.", "values": {"formation_energy_eV_per_atom": -0.28, "energy_above_hull_meV_per_atom": 78, "cohesive_energy_eV_per_atom": 5.35, "band_gap_eV": 0.0, "states_at_fermi_level_per_eV_per_atom": 1.04, "unenhanced_sommerfeld_coefficient_mJ_per_K2_per_mol_of_atoms": 2.45, "density_g_per_cm3": 9.09, "volume_Å3_per_atom": 20.24, "magnetic_order": "ferrimagnetic", "kind_of_order_is_decided_in_this_method": false, "net_moment_μB_per_formula_unit": 0.11, "formation_energy_with_spin_orbit_eV_per_atom": -0.306, "band_gap_with_spin_orbit_eV": 0.0, "states_at_fermi_level_with_spin_orbit_per_eV_per_atom": 1.04, "dimensions_of_bonding": 3, "is_polar": false, "nearest_neighbours_Å": {"Zr–Fe": 2.54, "Zr–Au": 2.94}, "neighbours": {"Zr1": "4 Au at 2.94 Å, 1 Fe at 3.15 Å and 8 Zr (4 at 3.23, 2 at 3.29 and 2 at 3.39 Å)", "Zr2": "2 Fe at 2.54 Å (84° apart), 2 Au at 3.05 Å and 10 Zr at 3.23 to 3.39 Å", "Fe": "9 Zr (6 at 2.54 and 3 at 3.15 Å)", "Au": "9 Zr (6 at 2.94 and 3 at 3.05 Å) and 2 Au at 3.39 Å"}, "shortest_distances_of_other_pairs_Å": {"Fe–Fe": 3.39}, "lowest_mixture_of_other_formulas": [{"formula": "Zr3Au", "space_group": "Pm-3n", "share_of_atoms": 0.667, "formation_energy_eV_per_atom": -0.375, "structure_is_from": "the Materials Project"}, {"formula": "Zr2Au", "space_group": "I4/mmm", "share_of_atoms": 0.167, "formation_energy_eV_per_atom": -0.452, "structure_is_from": "the Materials Project"}, {"formula": "ZrFe2", "space_group": "Fd-3m", "share_of_atoms": 0.167, "formation_energy_eV_per_atom": -0.199, "structure_is_from": "the Materials Project"}], "energy_above_that_mixture_meV_per_atom": 78}, "structure": {"cell": {"a": 7.872, "c": 3.395}, "sites": [["Zr", "3f", 0.4008, 0, 0], ["Zr", "3g", 0.7591, 0, 0.5], ["Fe", "1a", 0, 0, 0], ["Au", "2d", "1/3", "2/3", 0.5]], "relaxed_in": "r²SCAN", "before_relaxation": {"source": "a calculated one from the Alexandria database", "space_group": "P-62m", "cell": {"a": 7.925, "c": 3.384}, "sites": [["Zr", "3f", 0.3974, 0, 0], ["Zr", "3g", 0.7586, 0, 0.5], ["Fe", "1a", 0, 0, 0], ["Au", "2d", "1/3", "2/3", 0.5]]}}, "notes_on_the_results": {"notes": ["The magnetic order is undecided, since the lowest states are too close to rank with confidence. DFT often gives a metal weak moments that the real one lacks, so this one's may not be real."]}, "run_times": {"relaxation_and_ground_state": ["The learned potential PET-OMat, first guess at the structure, which DFT may not use (9 atoms): 7 s on 4 vCPUs (AMD EPYC).", "Our DFT code, r²SCAN single point, 10 runs (9 atoms): from 15 s (300 k-points, light settings) to 63 s (576 k-points, spin-polarised, light settings) on 4 vCPUs (AMD EPYC), summing to 6.8 min.", "Our DFT code, r²SCAN single point, 10 runs (spin-polarised): from 22 s (18 atoms, 150 k-points, light settings) to 3.9 min (36 atoms, 144 k-points, light settings) on 16 vCPUs, summing to 12 min.", "Our DFT code, r²SCAN relaxation, 3 runs (spin-polarised, 6 steps): from 27 s (9 atoms, 275 k-points) to 88 s (18 atoms, 150 k-points) on 16 vCPUs, summing to 2.5 min.", "Our DFT code, r²SCAN relaxation (9 atoms, 275 k-points, 5 steps): 33 s on 4 vCPUs (AMD EPYC).", "Our DFT code, r²SCAN relaxation, 3 runs (18 atoms, 150 k-points, spin-polarised): from 2.5 min (4 steps) to 5.2 min (6 steps) on 16 vCPUs (AMD EPYC), summing to 10 min.", "Our DFT code, r²SCAN single point with band energies (9 atoms, 735 k-points, bands at 140 k-points, spin-polarised): 43 s on 16 vCPUs (AMD EPYC).", "Our DFT code, r²SCAN single point with density of states (9 atoms, 144 k-points, 1,152-point k-mesh for the density of states, spin-polarised): 17 s on 16 vCPUs (AMD EPYC).", "Our DFT code, r²SCAN+SOC single point with density of states (9 atoms, 144 k-points, 1,152-point k-mesh for the density of states): 53 s on 16 vCPUs (AMD EPYC).", "Together these used 7.7 vCPU-hours."]}}